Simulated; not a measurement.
{"formula": "RbCo2O4", "space_group": "Pmmn", "property": "Bader charges", "method": {"name": "r²SCAN+U (U = 2.3 eV on Co), with Bader's analysis of the density", "program": "our DFT code", "known_error": "In our tests on over 100 crystals, our DFT code's and VASP's mean charges of an element differed by 0.01 e in the median, and by about 0.3 e at most, in perchlorates, where our DFT code's match a calculation with all the electrons."}, "notes": ["Sites are numbered by element in the order of the structure's list, and are given only where an element's atoms differ by 0.05 e or more.", "A Bader charge is not an oxidation state: in a salt it's usually smaller, and in an alloy it also counts how the atoms share the space.", "Our own script averages the atoms' charges, and gives any maximum of the density on a bond between two like atoms of a non-metal or metalloid to those atoms.", "The remaining notes are on the crystal's structure and ground state.", "In our tests on oxides, the gap in r²SCAN with a U missed measured ones by 0.5 eV on average, and was about as often too wide as too narrow.", "r²SCAN+U can choose the wrong magnetic order, or give one to a crystal that really has none."], "values": {"mean_charges_e": {"Rb": 0.88, "Co": 1.58, "O": -1.01}, "charges_of_unlike_sites_e": {"Co1": 1.67, "Co2": 1.5}, "mean_basin_volumes_Å3": {"Rb": 26.1, "Co": 7.0, "O": 12.4}}, "structure": {"origin_choice": 2, "cell": {"a": 5.675, "b": 13.084, "c": 4.887}, "sites": [["Rb", "2a", 0.25, 0.25, 0.1353], ["Rb", "2b", 0.25, 0.75, 0.4564], ["Co", "4c", 0, 0, 0], ["Co", "4e", 0.25, 0.0008, 0.4998], ["O", "4e", 0.25, 0.0736, 0.8344], ["O", "4e", 0.25, 0.5725, 0.1611], ["O", "8g", 0.001, 0.5739, 0.6715]], "relaxed_in": "r²SCAN+U (U = 2.3 eV on Co)", "starting_structure": "a guess, made by putting other elements into another crystal's structure, and relaxing or resizing it with learned potentials"}, "ground_state": {"method": "r²SCAN+U", "program": "our DFT code", "energy_above_hull_meV_per_atom": 0, "magnetic_order": "antiferromagnetic"}, "run_times": {"this_property": ["Our DFT code, r²SCAN+U single point with Bader charges (56 atoms, 60 k-points, spin-polarised): 3.0 min on 16 vCPUs (Intel Xeon)."]}}